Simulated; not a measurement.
{"formula": "Y2ScGaO", "space_group": "P4/mmm", "property": "relaxed structure and formation energy", "method": {"name": "r²SCAN", "program": "dft", "known_error": "On compounds other than oxides and halides in our tests, it missed measured formation enthalpies by 0.06 eV per atom and volumes by 1.6% on average. Its competing phases and elements may have used any of our builds. Put on one zero, their energies agreed within 0.13 meV per atom in nine of ten, but about one magnetic run in fifty ended in another state."}, "notes": ["A learned potential took the relaxation's first steps, and DFT finished it. No distortion of lower symmetry was looked for, except any that an order of spins or orbitals brings, so the crystal may be unstable against one.", "The hull is built from a list of measured and predicted phases of these elements, in the same method. Most of those were relaxed by a learned potential and then loosely by DFT, which in a few left the potential's cell as it was.", "In our tests the cohesive energies of 22 transition metals missed by 0.4 eV per atom on average, and a compound carries its elements' errors in proportion.", "The states at the Fermi level are averaged over about 0.1 eV.", "Our list of phases has no other structure of this formula, so none was compared."], "structure": {"cell": {"a": 4.719, "c": 4.326}, "sites": [["Y", "2e", 0, 0.5, 0.5], ["Sc", "1a", 0, 0, 0], ["Ga", "1c", 0.5, 0.5, 0], ["O", "1b", 0, 0, 0.5]], "relaxed_in": "r²SCAN", "before_relaxation": {"source": "a calculated one from the Alexandria database", "space_group": "P4/mmm", "cell": {"a": 4.747, "c": 4.353}, "sites": [["Y", "2e", 0, 0.5, 0.5], ["Sc", "1a", 0, 0, 0], ["Ga", "1c", 0.5, 0.5, 0], ["O", "1b", 0, 0, 0.5]]}}, "values": {"formation_energy_eV_per_atom": -1.559, "energy_above_hull_meV_per_atom": 109, "cohesive_energy_eV_per_atom": 5.15, "band_gap_eV": 0.0, "states_at_fermi_level_per_eV_per_atom": 0.69, "unenhanced_sommerfeld_coefficient_mJ_per_K2_per_mol_of_atoms": 1.63, "density_g_per_cm3": 5.32, "volume_Å3_per_atom": 19.27, "magnetic_order": "none", "dimensions_of_bonding": 3, "is_polar": false, "nearest_neighbours_Å": {"Sc–O": 2.16, "Y–O": 2.36, "Y–Ga": 3.2}, "neighbours": {"Y": "2 O at 2.36 Å (180° apart), 4 Sc at 3.20 Å, 4 Ga at 3.20 Å and 4 Y at 3.34 Å", "Sc": "2 O at 2.16 Å (180° apart), 8 Y at 3.20 Å and 4 Ga at 3.34 Å", "Ga": "8 Y at 3.20 Å and 4 Sc at 3.34 Å [cuboctahedron]", "O": "2 Sc at 2.16 Å and 4 Y at 2.36 Å [OSc₂Y₄ octahedron]"}, "lowest_mixture_of_other_formulas": [{"formula": "Y2Sc2Ga2O", "space_group": "I4/mmm", "share_of_atoms": 0.7, "formation_energy_eV_per_atom": -1.461, "structure_is_from": "Alexandria"}, {"formula": "Y2O3", "space_group": "Ia-3", "share_of_atoms": 0.167, "formation_energy_eV_per_atom": -3.871, "structure_is_from": "the Materials Project"}, {"formula": "Y", "share_of_atoms": 0.133}], "energy_above_that_mixture_meV_per_atom": 109}, "notes_on_the_results": {"notes": ["The formation energy is relative to hcp Y (ferromagnetic in r²SCAN, unlike the real metal; the moments lower that metal by about 40 meV per Y atom), hcp Sc (ferromagnetic in r²SCAN, unlike the real metal; the moments lower that metal by about 40 meV per Sc atom), α-Ga and O₂ molecules.", "No lower state came from starting with parallel or opposed spins. The first, coarse run had moments, which died in the relaxation."]}, "run_times": {"relaxation_and_ground_state": ["The learned potential PET-MAD, first guess at the structure, which DFT may not use (5 atoms): 11 s on 4 vCPUs (Intel Xeon).", "r²SCAN single point, 12 runs: from 6 s (5 atoms, 392 k-points, light settings) to 52 s (10 atoms, 160 k-points, spin-polarised, light settings) on 4 vCPUs (Intel Xeon), summing to 3.3 min.", "r²SCAN relaxation, 2 runs (5 atoms, 384 k-points, spin-polarised, 6 steps): 35 to 42 s each on 4 vCPUs (Intel Xeon).", "r²SCAN single point with band energies (5 atoms, 432 k-points, bands at 201 k-points): 20 s on 4 vCPUs (Intel Xeon).", "Together these used 20 vCPU-minutes."]}}